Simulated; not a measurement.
{"formula": "Cu3AsO4", "space_group": "I-42m", "property": "Seebeck coefficient against doping and temperature", "of": {"carriers": "holes"}, "method": {"name": "Boltzmann equation at a constant relaxation time, on r²SCAN's bands with spin–orbit coupling", "program": "The DFT code and BoltzTraP2 26.3.1", "known_error": "In our tests on six undoped semimetals at 300 K, it had the wrong sign in four, and missed the measured coefficients by 9 to 177 μV/K. In later tests with the DFT code on ScAs and WSi₂, whose bands overlap by over 1 eV, it had the right signs, and missed their small coefficients by up to 7 μV/K. Our only test on a doped crystal whose bands overlap by over 0.1 eV in r²SCAN was Cu₃SbSe₄, which is really a semiconductor, and there it missed measured coefficients by up to 340 μV/K."}, "notes": ["BoltzTraP2 interpolated the bands from 248 k-points that symmetry leaves distinct, and misses further points near the edges by about 1 meV.", "Each mass is that of one parabolic band with as many holes and the same conductivity or Seebeck coefficient. Those are of the holes alone, and count the undoped crystal's own among them.", "The values without an axis are for grains of all orientations side by side.", "While one sign of carrier conducts, the coefficient depends on how the relaxation time changes with energy, and not on its length. The second set of values has scattering in proportion to the density of states, which in doped crystals missed measurements by more, nearly always falling short, and sometimes had the wrong sign. Among undoped semimetals it had the measured sign in CoSi, NbP, NbAs, TaAs and ScAs, but on r²SCAN's bands not in Fe₂VAl.", "Doping only moves the Fermi level in the static crystal's bands, which is crude at 10²¹ per cm³. Phonon drag and polarons are left out, and whether the crystal can be so doped or so heated isn't calculated.", "The remaining notes are on the crystal's structure and ground state.", "r²SCAN binds monovalent Cu in oxides too weakly against divalent Cu and the metal, by about 0.1 eV for each Cu atom in our test against measurement. So it makes Cu₂O unstable against CuO and Cu, though the real one is stable.", "r²SCAN puts Cu's and Ag's filled d levels too high, so such a compound's gap is typically 0.8 to 1.5 eV too narrow, and can close."], "caution": "Some of these results are doubtful; see the notes after them.", "values": {"net_doping_per_cm3": [1e+18, 1e+19, 1e+20, 1e+21], "seebeck_coefficient_microvolt_per_K": {"300 K": [-17, -16, -13, 15], "600 K": [-49, -49, -48, -32], "900 K": [-66, -66, -65, -60]}, "seebeck_coefficient_with_scattering_by_density_of_states_microvolt_per_K": {"300 K": [-135, -136, -141, -171], "600 K": [-108, -108, -111, -139], "900 K": [-97, -97, -99, -118]}, "seebeck_coefficient_by_axis_microvolt_per_K": {"a": {"300 K": [-8, -7, -3, 28], "600 K": [-42, -42, -40, -21], "900 K": [-60, -60, -60, -53]}, "c": {"300 K": [-38, -38, -37, -22], "600 K": [-66, -66, -66, -60], "900 K": [-77, -77, -78, -78]}}, "conductivity_over_relaxation_time_1e18_per_ohm_m_s": {"300 K": [18, 18, 18, 18], "600 K": [27, 27, 26, 24], "900 K": [37, 36, 36, 32]}, "conductivity_over_relaxation_time_by_axis_1e18_per_ohm_m_s": {"a": {"300 K": [19, 19, 19, 20], "600 K": [28, 28, 28, 25], "900 K": [38, 38, 37, 33]}, "c": {"300 K": [16, 16, 15, 14], "600 K": [24, 24, 24, 20], "900 K": [34, 34, 33, 29]}}, "undoped_seebeck_coefficient_microvolt_per_K": {"300 K": -17, "600 K": -49, "900 K": -66}, "undoped_seebeck_coefficient_with_scattering_by_density_of_states_microvolt_per_K": {"300 K": -135, "600 K": -108, "900 K": -97}, "undoped_seebeck_coefficient_by_axis_microvolt_per_K": {"a": {"300 K": -8, "600 K": -42, "900 K": -60}, "c": {"300 K": -39, "600 K": -66, "900 K": -77}}, "undoped_conductivity_over_relaxation_time_1e18_per_ohm_m_s": {"300 K": 18, "600 K": 27, "900 K": 37}, "undoped_conductivity_over_relaxation_time_by_axis_1e18_per_ohm_m_s": {"a": {"300 K": 19, "600 K": 28, "900 K": 38}, "c": {"300 K": 16, "600 K": 24, "900 K": 34}}, "undoped_carriers_of_each_sign_per_cm3": {"300 K": 5.8e+20, "600 K": 8.1e+20, "900 K": 1.1e+21}, "fermi_level_below_the_valence_band_top_eV": {"300 K": [0.01, 0.01, 0.02, 0.05], "600 K": [-0.04, -0.04, -0.04, 0.0], "900 K": [-0.1, -0.1, -0.1, -0.05]}, "conductivity_mass_in_electron_masses": {"300 K": [4.5, 4.6, 4.6, 5.0], "600 K": [7.4, 7.4, 7.4, 7.8], "900 K": [11, 11, 11, 11]}, "seebeck_mass_in_electron_masses": {"300 K": [7.9, 7.9, 8.0, 8.3], "600 K": [7.1, 7.0, 7.0, 6.9], "900 K": [6.2, 6.2, 6.2, 6.1]}, "highest_power_factor_over_relaxation_time_1e10_W_per_m_K2_s": {"300 K": 0.42}, "doping_at_that_power_factor_per_cm3": {"300 K": 1e+21}, "seebeck_coefficient_at_that_power_factor_microvolt_per_K": {"300 K": 15}, "overlap_of_these_bands_eV": 0.12}, "structure": {"cell": {"a": 4.576, "c": 9.147}, "sites": [["Cu", "2a", 0, 0, 0], ["Cu", "4d", 0, 0.5, 0.25], ["As", "2b", 0, 0, 0.5], ["O", "8i", 0.2169, 0.2169, 0.3911]], "relaxed_in": "r²SCAN", "starting_structure": "a calculated one from the Open Quantum Materials Database"}, "ground_state": {"method": "r²SCAN", "program": "dft", "energy_above_hull_meV_per_atom": 157, "magnetic_order": "none"}, "notes_on_the_results": {"notes": ["The undoped crystal's own electrons and holes change the coefficient by 10 μV/K or more up to 10²¹ per cm³ at 300 K, up to 10²¹ at 600 K and up to 10²¹ at 900 K, and the second set's often at heavier doping and lower temperature too. Those values, of which some even have their sign reversed, hang on the overlap, and on giving electrons and holes the same relaxation time. r²SCAN can close a real gap. HSE06 gives these bands a gap of 0.39 eV.", "The bands have an overlap of 0.12 eV, against an overlap of 0.16 eV without spin–orbit coupling. A narrow gap or an overlap can change much with the method, and these results with it.", "Within 0.3 eV of their top, the valence bands have maxima at a point near k = (0.56, 0, 0) (4 valleys, in one spin–orbit branch), at a point near k = (0.55, 0, 0.01) (4 valleys, in one spin–orbit branch, 0.04 eV lower), at the zone-boundary point k = (0.5, 0.5, 0.5) (2 valleys, 0.16 eV lower), at Γ (one valley, in one spin–orbit branch, 0.22 eV lower) and further off at other points. Here k is in the reciprocal axes of the conventional cell. Valleys with a barrier of under 15 meV between them count as one. Where the coupling parts the spins, a valley that is named for a point may lie beside it.", "If the real crystal has a gap, even HSE06 may leave it too narrow or closed, since the structure was relaxed without one, which can move the bonds that set it.", "The undoped values hang on the overlap, and the coefficient above all on the assumption that electrons and holes have the same relaxation time.", "The highest power factor is sought among the dopings of 10¹⁷ to 10²¹ per cm³ that give the coefficient the carriers' own sign, and leave the Fermi level within 0.5 eV of the overlap. At 300 K it is still rising at one of those limits. At 600 and 900 K there is no such doping. At 300 K its coefficient is under 100 μV/K in size, so the carriers' own conduction of heat would leave a poor thermoelectric."]}, "run_times": {"this_property": ["r²SCAN+SOC single point with band energies, 3 runs (8 atoms, 600 k-points): from 15 s (bands at 48 k-points) to 23 s (bands at 132 k-points) on 16 vCPUs (AMD EPYC), summing to 56 s.", "BoltzTraP2, band interpolation and Boltzmann transport (8 atoms, 26 bands, 248 irreducible k-points): 19 s on 4 vCPUs (Intel Xeon).", "BoltzTraP2, band interpolation and search for valleys (8 atoms, 26 bands, 248 irreducible k-points): 5 s on 4 vCPUs (Intel Xeon).", "Together these used 17 vCPU-minutes."]}}